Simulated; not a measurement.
{"material": "amorphous In₆₁Zn₂₈Sn₁₁ oxide", "nominal_atomic_percent": {"In": 25.26, "O": 58.59, "Sn": 4.55, "Zn": 11.59}, "how_its_cells_were_made": "The learned potential PET-MAD-S 1.6 cooled 6 melts of about 102 atoms (starting temperature 3000 to 3500 K) at 70 to 640 K/ps, with its pressure corrected to DFT's, to 45% of their starting temperature, and then to 300 K in a few ps. VASP, in r²SCAN+rVV10 without spin, then relaxed each glass's atoms and volume at 0 K. Springs kept the hot anions from pairing. So fast a quench leaves more disorder than a real glass has, and the composition may really crystallise or unmix.", "cells": 6, "density": {"method": "The volume that VASP's r²SCAN+rVV10 gave after the learned potential's quench.", "known_error": "It was 4% from the measured density (root mean square) in 45 oxide glasses and dense films.", "g_per_cm3": 6.6}, "thermal_conductivity": {"method": "Calculated by the harmonic theory of Allen and Feldman, in r²SCAN+rVV10 without spin, by our plane-wave PAW DFT code. That relaxed each cell's atoms again at its volume, to 0.003 eV/Å, and found its force constants by perturbation theory, at 500 eV and Γ. They were interpolated to 4×4×4 wavevectors, with the long-ranged forces of the Born charges. A mode's diffusivity sums its couplings to the others by the heat flux, and we gave that sum's delta function a Gaussian's standard deviation of 0.92 to 1 meV, which is four spacings of the lower half of the modes. The modes have Bose–Einstein statistics, and the structure is frozen at every temperature. Anharmonicity, the long free paths of sound waves, any electrons' heat and a film's interfaces are left out.", "known_error": "It usually reads low, and it failed its check on films. For about 55 bulk oxide glasses at room temperature, it gave a median 0.8 of the measured value, and 0.65 to 1.1 for eight in ten. About a quarter of those were measured as diffusivities, which we multiplied by our own heat capacities. For 19 oxide and nitride films the median was 0.8 too, but that range was 0.5 to 1.6, and it predicted the changes between one laboratory's films no better than assuming none. In–Zn and In–Ga–Zn oxides read 0.45 to 0.75, and no oxide of Hf or Zr could be checked. Other temperatures are nearly unchecked, and the cold values can be much lower still, as Si₃N₄'s was at 100 K.", "numerical_tests": "In tests on three to fourteen oxide cells each, other k-points, a higher cutoff or HSE06 moved the value at 300 K by under 2%. Twice the atoms moved Al₂O₃'s by 2%, and SiO₂'s by −1 ± 8%. VASP's force constants, with our own sum, agreed within 3% in two cells.", "at_300_k_w_per_m_k": 0.797, "its_standard_error_over_the_cells": 0.01, "by_cell_at_300_k_w_per_m_k": {"1": 0.81, "2": 0.795, "3": 0.735, "4": 0.802, "5": 0.807, "6": 0.832}, "thermal_diffusivity_at_300_k_mm2_per_s": 0.312, "by_temperature_w_per_m_k": {"100 K": 0.455, "150 K": 0.594, "200 K": 0.689, "250 K": 0.753, "300 K": 0.797, "400 K": 0.849, "500 K": 0.876, "600 K": 0.893}}, "minimum_thermal_conductivity": {"method": "Cahill and Pohl's formula, for comparison, with the speeds of sound from Voigt's averages of VASP's r²SCAN+rVV10 elastic constants. For those a learned potential proposed how the ions follow a strain.", "known_error": "For about 75 oxides and nitrides, the value at 300 K was a median 1.0 times the measured one, and 0.7 to 1.6 for eight in ten. Such cells' Young's moduli average about a fifth under the measured ones, so the speeds are probably a tenth low.", "longitudinal_and_transverse_speeds_km_per_s": [5.02, 2.48], "at_300_k_w_per_m_k": 0.9, "at_high_temperature_w_per_m_k": 1.0}, "thermodynamics": {"method": "Our harmonic sums over the same r²SCAN+rVV10 modes of our DFT code, at constant volume.", "known_error": "They weren't checked against measurements. They leave out anharmonicity, expansion, the glass transition and the configurational entropy.", "heat_capacity_j_per_g_k": {"100 K": 0.178, "150 K": 0.256, "200 K": 0.315, "250 K": 0.357, "300 K": 0.387, "400 K": 0.424, "500 K": 0.444, "600 K": 0.456}, "vibrational_entropy_at_300_k_j_per_k_and_mole_of_atoms": 22.6, "zero_point_energy_mev_per_atom": 59.9}, "vibrations": {"method": "Our sums over the same harmonic r²SCAN+rVV10 modes and Allen–Feldman diffusivities of our DFT code, with the cells pooled. A participation ratio is 1 where all atoms share a mode's energy equally.", "known_error": "They weren't checked against measurements. In four cells of various glasses, VASP's wavenumbers agreed within about 5 cm⁻¹ (root mean square). So small a cell describes the lowest band poorly, and overstates a localised mode's participation ratio.", "columns": ["per cent of the modes", "their mean diffusivity in mm²/s", "per cent of the conductivity at 300 K", "their mean participation ratio at Γ", "per cent of the infrared intensity at Γ, by the Born charges of every cell"], "by_wavenumber_per_cm": {"0 to 50": [2.1, 0.782, 6.5, 0.18, 0.3], "50 to 100": [10.2, 0.451, 18.2, 0.28, 1.5], "100 to 150": [12.7, 0.4, 19.9, 0.32, 2.5], "150 to 200": [9.9, 0.371, 13.9, 0.36, 4.2], "200 to 250": [8.8, 0.272, 8.7, 0.38, 6.0], "250 to 300": [7.1, 0.19, 4.7, 0.32, 9.6], "300 to 350": [6.3, 0.207, 4.3, 0.26, 12.7], "350 to 400": [6.7, 0.241, 5.0, 0.25, 16.0], "400 to 450": [6.8, 0.267, 5.2, 0.27, 17.2], "450 to 500": [7.1, 0.268, 5.0, 0.28, 10.4], "500 to 550": [6.6, 0.245, 3.9, 0.26, 8.0], "550 to 600": [6.3, 0.192, 2.7, 0.22, 4.9], "600 to 650": [4.9, 0.143, 1.4, 0.15, 3.3], "650 to 700": [3.1, 0.068, 0.4, 0.08, 2.1], "700 to 750": [1.5, 0.031, 0.1, 0.03, 1.2], "750 to 800": [0.1, 0.01, 0.0, 0.02, 0.1]}}, "dielectric_response": {"method": "Perturbation theory in r²SCAN+rVV10 by our DFT code, on a shifted 2×2×2 mesh, with the ions' part from the harmonic modes at Γ. One soft mode can dominate that part in a cell, so these are medians over every cell.", "known_error": "These weren't themselves checked against measurements. In 356 oxide cells both constants were a median 2% above those of a method in VASP, whose static constant erred by about 25% against measured oxides. That one was 1.6 to 1.8 times too high for five of nine films with much La or Zr, and only 0.4 to 0.6 of the four highest measured constants, those of Nb₂O₅, SrTa₂O₆, LaLuO₃ and a bismuth borate.", "electronic_dielectric_constant": 4.55, "static_dielectric_constant": 16.6, "mean_born_charges_e": {"In": 3.26, "O": -2.14, "Sn": 3.96, "Zn": 2.18}}, "notes_on_the_results": {"remarks": ["4 of the 6 melts showed Bragg peaks at first, and ended amorphous only when cooled again, faster."]}, "run_times": ["r²SCAN+rVV10 relaxation, perturbation theory with a field and Allen–Feldman sums in our DFT code, 6 runs (97 to 104 atoms): 595 to 869 s each on 16 vCPUs (AMD EPYC, Intel Xeon)."]}